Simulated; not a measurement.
{"formula": "TiFe2", "space_group": "P6_3/mmc", "property": "surface energy and work function", "of": {"face": "(1 0 -1 0)", "termination": "Ti2Fe, with 2 Fe at 0.70 Å beneath it as cut"}, "method": {"name": "r²SCAN on a slab", "program": "dft", "known_error": "In our r²SCAN tests on four faces of Fe and Ni, work functions were 0.25 to 1.0 eV too low, and Fe's mean surface energy matched measurement; other magnets' are untested."}, "notes": ["The slab was started in the crystal's magnetic order, and no other was tried at the face.", "The surface stress is rough: in our test on one face of a metal, it went from 0.8 to 1.9 N/m with the mesh and the thickness.", "The moments are sizes, for each element's outermost atoms, however deep those lie. Each is within a sphere whose radius is about 0.4 of its atom's shortest bond, so a change in that bond at the face changes the value by that alone.", "The cut breaks 42.1 Ti–Fe (2.80 to 2.84 Å), 10.5 Fe–Fe (2.39 Å) and 10.5 Ti–Ti (2.95 Å) bonds per nm², for the two new faces together.", "The slab is bare and stoichiometric. A learned potential (PET-OMat) chose its cut and starting positions, from which r²SCAN relaxed it. A reconstruction may have been missed, and no other thickness was tried.", "The remaining notes are on the crystal's structure and ground state.", "A real form can lie above another if it is made at high pressure or temperature. DFT can also misrank two forms, as r²SCAN puts rutile above anatase, and hcp Co above bcc.", "r²SCAN puts the magnetic metals Cr, Fe and Co too low in energy beside many of their compounds, so one that has been made can seem unstable, most of all where that element is among its competing phases.", "r²SCAN can give a metal moments that are too large, or that the real one lacks, and can choose the wrong order."], "structure": {"cell": {"a": 4.844, "c": 7.852}, "sites": [["Ti", "4f", "1/3", "2/3", 0.0604], ["Fe", "2a", 0, 0, 0], ["Fe", "6h", 0.8311, 0.6622, 0.25]], "relaxed_in": "r²SCAN", "starting_structure": "a measured one from the Crystallography Open Database", "slab": {"atoms": 36, "thickness_A": 12.6, "surface_cell": {"a": 4.84, "b": 7.85, "gamma": 90.0}}}, "values": {"surface_energy_J_per_m2": 2.52, "work_function_eV": 4.14, "tensile_surface_stress_averaged_over_directions_N_per_m": 1.5, "outer_atoms_move_out_from_slab_middle_A": {"Ti": -0.15, "Fe": 0.09}, "moment_within_spheres_of_topmost_atoms_μB": {"Fe": 3.04, "Ti": 1.35}, "their_moment_within_spheres_in_the_crystal_μB": {"Fe": 2.5, "Ti": 1.03}}, "ground_state": {"method": "r²SCAN", "program": "dft", "energy_above_hull_meV_per_atom": 7, "magnetic_order": "ferrimagnetic"}, "notes_on_the_results": {"notes": ["The remaining notes are on the crystal's structure and ground state.", "The crystal lies 7 meV per atom above another structure of this formula, one built by analogy in space group Fd-3m."]}, "run_times": {"this_property": ["The learned potential PET-OMat, first guess at the structure, which DFT may not use (12 atoms): 11 s on 4 vCPUs (Intel Xeon).", "The learned potential PET-OMat, screening and relaxations of candidate slabs, 3 runs (at most 96 atoms): from 52 s (1 face) to 2.0 min (12 faces) on 16 vCPUs (Intel Xeon), summing to 4.0 min.", "r²SCAN relaxation in a fixed cell (36 atoms, 40 k-points, spin-polarised, cell with vacuum, 5 steps): 5 s on one H100 GPU.", "r²SCAN relaxation in a fixed cell, 5 runs (spin-polarised, cell with vacuum): from 43 s (24 atoms, 64 k-points, 4 steps) to 10 min (72 atoms, 24 k-points, 7 steps) on 16 vCPUs, summing to 18 min.", "r²SCAN single point, 11 runs (spin-polarised): from 9 s (12 atoms, 1,296 k-points) to 6.8 min (72 atoms, 48 k-points, cell with vacuum) on 16 vCPUs, summing to 26 min.", "Together these used 13 vCPU-hours and 5 s of an H100.", "These runs were for 6 cuts of its faces together."]}}